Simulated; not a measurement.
{"material": "amorphous SiO₂/largely crystalline HfO₂ with an oxide layer of 75% Nb and 25% Te", "family": "dipole layers between amorphous silica and largely crystalline hafnia", "design": {"dopant": "Te", "codopant": "Nb", "share": 75}, "added_cations_1e14_per_cm2": {"Nb": 5.44, "Te": 1.81}, "method": "Learned potentials made this structure. NEP89 quenched the two films, and PET-MAD relaxed them, and then, with every mass set to 25 u, melted the middle of the stack at 5000 K, held it at 3200 K for 4.5 ps, cooled it to 1400 K in 9 ps and then to 100 K, and relaxed it. r²SCAN at 500 eV (PAW, Γ point, dipole correction) then relaxed it for up to 12 steps, towards 0.12 eV/Å. Atoms tagged 0 stayed where the potentials put them, and those tagged 2 moved as one body. The undoped stacks' and crystalline oxides' values were calculated beforehand in the DFT code, with the same PAW files. A threshold shift is the vacuum step of a blank, which is the same stack with a layer of HfO₂, less this stack's.", "check_against_measurements": "This method missed its check: for six elements, differences between mean shifts were 0.32 V off, where 0.25 was allowed and predicting no change gives 0.44. That supports a large change's direction, and not its size. The other quantities are unchecked. No measured shift was compared for Nb. No measured shift was compared for Te.", "limits": "There is no silicon channel, gate metal or fixed charge, and the layer was put at the interface by hand. The potentials have no explicit long-range electrostatics. PET-MAD's energies favour large dipoles more than r²SCAN's do, so it probably exaggerates differences between layers. The slab's free faces can set its gap. The melt's height is fixed by an assumed volume for each oxide, which the added thickness mostly repeats.", "note": "This is one small glass. Its step scatters from glass to glass by 0.6 to 1.2 V, depending on the layer, so only the mean of many is a prediction. A state's shares are as the DFT code divides it among the atoms, and another division would give other shares.", "zero_of_the_shifts": "The blank only adds HfO₂ to HfO₂, which should shift nothing, yet its vacuum step lies 0.26 ± 0.05 V from that of the stack with no layer, for an unknown cause. So the zero of these shifts is unsure by about that much, and those from the blank were mostly more negative than the measured ones.", "threshold_shift_of_all_cells_V": {"mean": -0.487, "standard_error": 0.064, "cells": 126, "mean_from_the_stack_with_no_layer": -0.21}, "r2SCAN": {"vacuum_step_hafnia_less_silica_eV": -0.499, "slab_gap_eV": 3.051, "highest_filled_state_shares": {"O": 0.95, "Si": 0.0, "Hf": 0.05, "Nb": 0.0, "Te": 0.0}, "lowest_empty_state_shares": {"O": 0.3, "Si": 0.0, "Hf": 0.06, "Nb": 0.64, "Te": 0.0}, "threshold_shift_V": -0.647, "largest_force_left_eV_per_angstrom": 0.117, "dopants": {"Nb": {"effective_coordination_number": 5.05, "oxygen_bond_angstrom": 1.942, "share_of_its_oxygens_on_Si": 0.14, "share_of_its_oxygens_on_Hf": 0.75}, "Te": {"effective_coordination_number": 3.44, "oxygen_bond_angstrom": 1.918, "share_of_its_oxygens_on_Si": 0.29, "share_of_its_oxygens_on_Hf": 0.57}}, "Si_O_Si_bridges": 43, "oxygens_on_one_Si": 10, "O_O_bonds": 0}, "structure_from_the_learned_potentials": {"cell_angstrom": [10.5, 10.5, 30.0], "elements": "O O O O O O O O O Si O O Si Si O Si Si Si O O O O O O O Si O O O O O Si O O O O O O O O O O Si Si Si O Si O O O Si O O O Si Si O O Si Si Si O Si O Si Si O O Si O Si Si O Hf O O Hf Hf Hf O O Hf Hf O O O O Hf O O O O Hf Hf Hf Hf Hf O O O O Hf Hf O O O Hf O Hf O O O Hf Hf O O Hf O O Hf O Hf O O O Hf Hf O O O O O O Hf O O O O O O O O O O O Nb Nb Nb Nb O Nb O O O Te O O Te O O O Nb O O O O O O O O O", "tags": "011011101101010001010010001001110010000111001101111111010001000001001111211122121221111211221111112221122222122211212222221212211111221222121111111111111111111111111111111", "positions_angstrom": [[2.528, 2.356, 7.878], [2.591, 8.421, 10.785], [8.604, 10.266, 10.743], [9.384, 2.866, 5.605], [3.676, 2.486, 16.199], [0.567, 4.016, 11.862], [7.109, 1.294, 12.426], [5.701, 1.542, 8.263], [5.15, 2.127, 10.96], [1.433, 7.649, 10.003], [9.777, 0.232, 5.875], [1.293, 6.186, 10.69], [1.121, 2.605, 8.652], [8.207, 1.264, 11.212], [4.651, 5.591, 5.335], [5.046, 5.304, 8.489], [5.757, 1.38, 6.65], [9.034, 9.05, 9.765], [10.267, 6.33, 7.69], [9.869, 4.624, 17.304], [6.161, 8.542, 7.993], [0.676, 4.146, 8.495], [3.463, 10.422, 12.054], [8.3, 8.687, 6.323], [2.06, 7.514, 8.476], [2.782, 2.344, 6.259], [3.167, 0.602, 14.565], [6.246, 7.569, 5.55], [6.214, 5.723, 7.458], [7.731, 8.023, 9.856], [10.452, 8.326, 10.186], [10.479, 5.397, 11.251], [2.756, 3.814, 5.571], [6.211, 10.37, 6.176], [7.551, 2.15, 9.995], [10.495, 1.789, 7.81], [9.468, 9.701, 8.329], [2.093, 6.323, 6.166], [4.251, 1.66, 6.037], [8.28, 4.78, 14.336], [1.198, 2.101, 10.167], [5.201, 6.586, 9.533], [6.706, 8.83, 6.496], [8.045, 3.649, 6.191], [2.379, 0.37, 13.184], [6.47, 3.898, 12.465], [3.29, 5.213, 6.154], [0.3, 6.343, 15.064], [9.579, 1.904, 11.768], [9.179, 8.553, 14.285], [4.365, 1.574, 15.053], [5.59, 3.985, 9.252], [5.242, 8.916, 10.578], [8.984, 7.455, 18.619], [1.117, 7.121, 7.205], [5.877, 2.38, 12.41], [1.428, 1.684, 5.61], [7.371, 4.934, 5.363], [9.78, 4.975, 8.457], [0.595, 2.416, 11.638], [6.162, 5.963, 5.852], [6.855, 2.518, 6.215], [9.676, 9.382, 6.758], [8.59, 4.231, 7.631], [10.389, 1.69, 6.179], [6.103, 7.983, 9.509], [3.717, 4.89, 7.684], [0.492, 8.458, 6.513], [3.915, 8.954, 11.524], [9.414, 5.206, 10.02], [5.981, 2.454, 9.582], [0.071, 9.314, 19.93], [3.596, 9.111, 24.665], [3.355, 9.619, 18.978], [0.219, 5.456, 20.95], [4.838, 3.223, 19.82], [1.847, 2.71, 24.235], [1.847, 7.959, 24.232], [10.271, 6.715, 17.226], [7.098, 6.67, 24.601], [9.906, 0.525, 15.871], [3.596, 5.295, 23.134], [5.347, 7.958, 24.233], [0.995, 5.867, 18.705], [0.572, 8.504, 16.506], [3.953, 4.623, 17.639], [7.244, 0.11, 21.061], [0.1, 0.046, 23.134], [5.365, 9.475, 19.62], [6.852, 3.891, 17.972], [0.094, 3.861, 24.658], [5.345, 9.426, 22.845], [1.905, 6.9, 20.427], [5.025, 7.325, 20.622], [5.573, 1.154, 20.315], [8.43, 1.246, 17.116], [7.306, 9.149, 18.897], [7.193, 2.673, 20.655], [0.098, 6.672, 24.601], [3.598, 1.421, 24.607], [1.847, 4.175, 22.843], [7.975, 4.509, 16.413], [4.672, 6.459, 17.384], [8.849, 9.43, 22.841], [1.849, 1.448, 22.653], [8.85, 6.7, 22.647], [8.847, 2.708, 24.228], [0.098, 9.113, 24.659], [8.782, 6.644, 20.536], [7.094, 3.859, 24.654], [5.343, 1.447, 22.647], [7.098, 1.42, 24.598], [8.774, 1.4, 20.359], [1.763, 1.596, 20.482], [5.347, 6.698, 22.649], [4.374, 5.417, 13.4], [5.345, 2.709, 24.228], [8.846, 4.178, 22.84], [8.852, 1.45, 22.645], [0.096, 5.294, 23.133], [1.849, 6.697, 22.649], [7.097, 0.043, 23.132], [8.522, 6.548, 16.143], [3.597, 3.862, 24.66], [0.004, 2.765, 20.661], [7.096, 5.295, 23.132], [3.597, 0.044, 23.138], [1.9, 0.553, 18.866], [0.241, 0.159, 20.945], [7.213, 0.873, 18.798], [3.591, 0.621, 20.917], [6.166, 7.907, 17.484], [1.85, 9.423, 22.841], [8.848, 7.962, 24.229], [9.28, 9.99, 19.16], [3.596, 6.67, 24.604], [0.097, 1.42, 24.604], [5.344, 4.176, 22.838], [7.952, 2.611, 15.899], [7.097, 9.111, 24.658], [7.058, 5.466, 21.124], [5.645, 0.779, 15.633], [8.712, 4.778, 19.572], [9.428, 2.302, 18.543], [7.475, 9.862, 16.811], [6.332, 5.266, 13.817], [0.04, 9.511, 15.091], [3.626, 2.874, 18.086], [10.438, 4.165, 19.247], [3.53, 7.392, 18.687], [9.184, 6.547, 14.223], [1.363, 8.673, 19.179], [3.559, 5.816, 20.98], [4.164, 8.073, 12.903], [3.13, 6.734, 13.838], [6.073, 5.253, 15.71], [9.788, 6.24, 12.425], [5.733, 9.336, 16.045], [5.649, 5.968, 19.151], [3.334, 8.42, 20.868], [4.455, 1.206, 18.536], [6.472, 4.246, 19.725], [3.728, 7.034, 15.572], [7.076, 6.839, 13.43], [4.879, 2.314, 13.689], [2.004, 3.175, 19.078], [4.115, 9.517, 17.038], [7.158, 7.885, 20.481], [1.56, 1.68, 12.705], [1.308, 9.712, 13.635], [10.323, 8.046, 20.911]]}, "structure_after_r2SCAN": {"cell_angstrom": [10.5, 10.5, 30.0], "elements": "O O O O O O O O O Si O O Si Si O Si Si Si O O O O O O O Si O O O O O Si O O O O O O O O O O Si Si Si O Si O O O Si O O O Si Si O O Si Si Si O Si O Si Si O O Si O Si Si O Hf O O Hf Hf Hf O O Hf Hf O O O O Hf O O O O Hf Hf Hf Hf Hf O O O O Hf Hf O O O Hf O Hf O O O Hf Hf O O Hf O O Hf O Hf O O O Hf Hf O O O O O O Hf O O O O O O O O O O O Nb Nb Nb Nb O Nb O O O Te O O Te O O O Nb O O O O O O O O O", "tags": "011011101101010001010010001001110010000111001101111111010001000001001111211122121221111211221111112221122222122211212222221212211111221222121111111111111111111111111111111", "positions_angstrom": [[2.528, 2.356, 7.878], [2.654, 8.334, 10.811], [8.618, 10.228, 10.732], [9.384, 2.866, 5.605], [3.828, 2.381, 16.118], [0.556, 4.006, 11.847], [7.146, 1.258, 12.384], [5.701, 1.542, 8.263], [5.194, 2.145, 10.934], [1.469, 7.627, 10.007], [9.777, 0.232, 5.875], [1.312, 6.135, 10.61], [1.121, 2.605, 8.652], [8.244, 1.234, 11.18], [4.651, 5.591, 5.335], [5.046, 5.304, 8.489], [5.757, 1.38, 6.65], [9.068, 9.021, 9.761], [10.267, 6.33, 7.69], [10.192, 4.617, 17.089], [6.161, 8.542, 7.993], [0.676, 4.146, 8.495], [3.52, 10.452, 11.908], [8.3, 8.687, 6.323], [2.06, 7.514, 8.476], [2.782, 2.344, 6.259], [3.277, 0.552, 14.45], [6.246, 7.569, 5.55], [6.214, 5.723, 7.458], [7.774, 7.98, 9.822], [10.501, 8.331, 10.178], [10.498, 5.383, 11.208], [2.756, 3.814, 5.571], [6.211, 10.37, 6.176], [7.592, 2.122, 9.957], [10.495, 1.789, 7.81], [9.468, 9.701, 8.329], [2.093, 6.323, 6.166], [4.251, 1.66, 6.037], [8.442, 4.787, 14.211], [1.223, 2.095, 10.156], [5.22, 6.58, 9.532], [6.706, 8.83, 6.496], [8.045, 3.649, 6.191], [2.471, 0.376, 13.076], [6.609, 3.868, 12.404], [3.29, 5.213, 6.154], [0.451, 6.396, 14.872], [9.621, 1.858, 11.734], [9.277, 8.61, 14.228], [4.497, 1.497, 14.949], [5.624, 3.985, 9.223], [5.298, 8.923, 10.533], [9.266, 7.51, 18.428], [1.117, 7.121, 7.205], [5.951, 2.383, 12.37], [1.428, 1.684, 5.61], [7.371, 4.934, 5.363], [9.78, 4.975, 8.457], [0.623, 2.41, 11.627], [6.162, 5.963, 5.852], [6.855, 2.518, 6.215], [9.676, 9.382, 6.758], [8.59, 4.231, 7.631], [10.389, 1.69, 6.179], [6.143, 7.963, 9.496], [3.717, 4.89, 7.684], [0.492, 8.458, 6.513], [3.978, 8.96, 11.479], [9.397, 5.182, 10.01], [6.022, 2.457, 9.564], [0.409, 9.367, 19.722], [3.938, 9.136, 24.47], [3.729, 9.721, 18.794], [0.536, 5.462, 20.745], [5.118, 3.195, 19.711], [2.189, 2.735, 24.04], [2.189, 7.984, 24.038], [10.529, 6.712, 17.038], [7.44, 6.695, 24.407], [10.222, 0.535, 15.733], [3.938, 5.32, 22.94], [5.689, 7.984, 24.039], [1.264, 5.966, 18.499], [0.829, 8.499, 16.353], [4.182, 4.521, 17.534], [7.581, 0.123, 20.885], [0.442, 0.071, 22.939], [5.699, 9.472, 19.441], [7.128, 3.831, 17.831], [0.436, 3.886, 24.464], [5.687, 9.451, 22.651], [2.276, 6.952, 20.209], [5.36, 7.36, 20.445], [5.919, 1.166, 20.144], [8.736, 1.246, 16.968], [7.626, 9.129, 18.695], [7.525, 2.691, 20.468], [0.44, 6.696, 24.406], [3.94, 1.446, 24.413], [2.189, 4.2, 22.648], [8.253, 4.466, 16.298], [4.911, 6.36, 17.252], [9.191, 9.455, 22.647], [2.191, 1.473, 22.458], [9.192, 6.726, 22.452], [9.189, 2.733, 24.033], [0.44, 9.138, 24.464], [9.112, 6.656, 20.336], [7.436, 3.884, 24.46], [5.685, 1.472, 22.452], [7.44, 1.445, 24.404], [9.095, 1.427, 20.187], [2.065, 1.732, 20.358], [5.689, 6.723, 22.455], [4.546, 5.448, 13.288], [5.687, 2.734, 24.034], [9.188, 4.203, 22.645], [9.194, 1.475, 22.451], [0.438, 5.32, 22.938], [2.191, 6.722, 22.455], [7.439, 0.068, 22.938], [8.708, 6.525, 16.044], [3.939, 3.887, 24.466], [0.265, 2.797, 20.523], [7.438, 5.32, 22.938], [3.939, 0.069, 22.944], [2.498, 0.96, 18.579], [0.612, 0.217, 20.711], [7.561, 0.871, 18.642], [3.907, 0.636, 20.707], [6.404, 7.895, 17.296], [2.192, 9.448, 22.646], [9.19, 7.986, 24.035], [9.6, 10.012, 18.974], [3.938, 6.695, 24.41], [0.439, 1.445, 24.41], [5.686, 4.201, 22.644], [8.238, 2.588, 15.736], [7.439, 9.136, 24.464], [7.391, 5.468, 20.929], [5.824, 0.709, 15.392], [9.026, 4.843, 19.328], [9.767, 2.328, 18.36], [7.7, 9.888, 16.629], [6.5, 5.253, 13.753], [0.233, 9.487, 14.95], [3.843, 2.739, 17.998], [10.775, 4.192, 19.065], [3.811, 7.377, 18.542], [9.274, 6.611, 14.132], [1.754, 8.924, 18.963], [3.889, 5.842, 20.794], [4.279, 8.137, 12.877], [3.303, 6.736, 13.768], [6.267, 5.207, 15.636], [9.831, 6.304, 12.326], [5.994, 9.284, 15.854], [5.962, 5.963, 18.972], [3.672, 8.456, 20.688], [4.946, 1.212, 18.311], [6.738, 4.24, 19.571], [3.938, 7.032, 15.47], [7.19, 6.868, 13.398], [4.936, 2.344, 13.624], [2.27, 3.377, 19.076], [4.405, 9.533, 16.869], [7.481, 7.894, 20.297], [1.62, 1.696, 12.676], [1.434, 9.666, 13.447], [10.715, 8.057, 20.652]]}, "run_times": ["melt and quench of 2 cells with the learned potential PET-MAD, 64 runs (171 atoms): 3,088 to 7,959 s each on 4 vCPUs (AMD EPYC, Intel Xeon).", "r²SCAN relaxation, 128 runs (171 atoms): 127 to 1,144 s each on 16 vCPUs (AMD EPYC, Intel Xeon).", "HSE06 single point, 4 runs (171 atoms): 452 to 833 s each on 16 vCPUs (AMD EPYC, Intel Xeon)."]}